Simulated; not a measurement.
{"formula": "Ru4ZnSi3", "space_group": "P4/mmm", "property": "relaxed structure and formation energy", "method": {"name": "r²SCAN", "program": "dft", "known_error": "On alloys and other crystals with few anions or none in our tests, it missed measured formation enthalpies by 0.05 eV per atom and volumes by 1.5% on average. Its competing phases and elements may have used one too. Put on one zero, their energies agreed within 0.13 meV per atom in nine of ten, but about one magnetic run in fifty ended in another state."}, "notes": ["A learned potential took the relaxation's first steps, and DFT finished it. No distortion of lower symmetry was looked for, except any that an order of spins or orbitals brings, so the crystal may be unstable against one.", "The hull is built from a list of measured and predicted phases of these elements, in the same method. Most of those were relaxed by a learned potential and then loosely by DFT, which in a few left the potential's cell as it was.", "In our tests the cohesive energies of 22 transition metals missed by 0.4 eV per atom on average, and a compound carries its elements' errors in proportion.", "The states at the Fermi level are averaged over about 0.1 eV.", "A label such as Si1 counts that element's sites, in the structure's order.", "The formation energy is relative to hcp Ru, hcp Zn and diamond Si.", "Our list of phases has no other structure of this formula, so none was compared."], "structure": {"cell": {"a": 4.128, "c": 5.869}, "sites": [["Ru", "4i", 0, 0.5, 0.2585], ["Zn", "1a", 0, 0, 0], ["Si", "1b", 0, 0, 0.5], ["Si", "1c", 0.5, 0.5, 0], ["Si", "1d", 0.5, 0.5, 0.5]], "relaxed_in": "r²SCAN", "before_relaxation": {"source": "a calculated one from the Alexandria database", "space_group": "P4/mmm", "cell": {"a": 4.162, "c": 5.947}, "sites": [["Ru", "4i", 0, 0.5, 0.2591], ["Zn", "1a", 0, 0, 0], ["Si", "1b", 0, 0, 0.5], ["Si", "1c", 0.5, 0.5, 0], ["Si", "1d", 0.5, 0.5, 0.5]]}}, "values": {"formation_energy_eV_per_atom": -0.543, "energy_above_hull_meV_per_atom": 7, "cohesive_energy_eV_per_atom": 5.63, "band_gap_eV": 0.0, "states_at_fermi_level_per_eV_per_atom": 0.44, "unenhanced_sommerfeld_coefficient_mJ_per_K2_per_mol_of_atoms": 1.05, "density_g_per_cm3": 9.2, "volume_Å3_per_atom": 12.5, "magnetic_order": "none", "dimensions_of_bonding": 3, "is_polar": false, "nearest_neighbours_Å": {"Ru–Si": 2.5, "Ru–Zn": 2.56}, "neighbours": {"Ru": "6 Si (4 at 2.50 and 2 at 2.56 Å), 2 Zn at 2.56 Å and 6 Ru (1 at 2.83, 4 at 2.92 and 1 at 3.03 Å)", "Zn": "8 Ru at 2.56 Å and 6 Si (4 at 2.92 and 2 at 2.93 Å)", "Si1": "8 Ru at 2.50 Å, 4 Si at 2.92 Å and 2 Zn at 2.93 Å", "Si2": "8 Ru at 2.56 Å, 4 Zn at 2.92 Å and 2 Si at 2.93 Å", "Si3": "8 Ru at 2.50 Å and 6 Si (4 at 2.92 and 2 at 2.93 Å)"}, "lowest_mixture_of_other_formulas": [{"formula": "Ru6ZnSi5", "space_group": "Immm", "share_of_atoms": 0.9, "formation_energy_eV_per_atom": -0.598, "structure_is_by_analogy": true}, {"formula": "RuZn3", "space_group": "I4/mmm", "share_of_atoms": 0.067, "formation_energy_eV_per_atom": -0.175, "structure_is_from": "the Materials Project"}, {"formula": "Ru", "share_of_atoms": 0.033}], "energy_above_that_mixture_meV_per_atom": 7}, "notes_on_the_results": {"notes": ["The relaxed crystal is itself among the listed phases, one from Alexandria.", "No lower state came from starting with parallel spins."]}, "run_times": {"relaxation_and_ground_state": ["The learned potential PET-MAD, first guess at the structure, which DFT may not use (8 atoms): 9 s on 4 vCPUs (Intel Xeon).", "r²SCAN single point, 5 runs (8 atoms): from 7 s (288 k-points, light settings) to 13 s (864 k-points) on 4 vCPUs (AMD EPYC), summing to 50 s.", "r²SCAN relaxation (8 atoms, 392 k-points, 7 steps): 18 s on 4 vCPUs (AMD EPYC).", "r²SCAN relaxation (8 atoms, 864 k-points, 4 steps): 9 s on 16 vCPUs (AMD EPYC).", "r²SCAN single point with band energies (8 atoms, 490 k-points, bands at 207 k-points): 10 s on 4 vCPUs (AMD EPYC).", "Together these used 8.2 vCPU-minutes."]}}